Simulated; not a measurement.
{"formula": "Mn2Pd5Ga", "space_group": "Pbam", "property": "plasma frequency and Fermi velocity", "method": {"name": "r²SCAN", "program": "The DFT code and BoltzTraP2 26.3.1", "known_error": "In our tests on 28 metals, its plasma frequencies missed the measured ones by 13% in the median and were mostly too high, most of all in the magnets Fe and FeSn, at 1.7 and 2.6 times the measured."}, "notes": ["BoltzTraP2 interpolated the bands from 7407 irreducible k-points. The sums over the Fermi surface are at 300 K, without spin–orbit coupling. The plasma frequency is Drude's, unscreened. All electrons are taken to have one mean free path λ, which isn't calculated. Correlations that make electrons heavier are left out.", "These are the figures of the magnetic order that is given, and can change much with that order.", "The remaining notes are on the crystal's structure and ground state.", "r²SCAN can give a metal moments that are too large, or that the real one lacks, and can choose the wrong order."], "structure": {"cell": {"a": 5.438, "b": 10.663, "c": 4.058}, "sites": [["Mn", "4g", 0.1846, 0.1383, 0], ["Pd", "2b", 0, 0, 0.5], ["Pd", "4g", 0.1925, 0.3912, 0], ["Pd", "4h", 0.0686, 0.741, 0.5], ["Ga", "2d", 0, 0.5, 0.5]], "relaxed_in": "r²SCAN", "starting_structure": "a calculated one from the Alexandria database"}, "values": {"plasma_frequency_eV": 4.45, "rms_fermi_velocity_1e5_m_per_s": 6.93, "resistivity_times_mean_free_path_1e-16_ohm_m2": 18.6, "lowest_plasma_frequency_eV": 4.24, "highest_plasma_frequency_eV": 4.63, "resistivity_times_mean_free_path_along_best_axis_1e-16_ohm_m2": 18.1, "resistivity_times_mean_free_path_along_worst_axis_1e-16_ohm_m2": 19.0, "spin_polarisation_of_current_percent": 63}, "ground_state": {"method": "r²SCAN", "program": "dft", "energy_above_hull_meV_per_atom": 0, "magnetic_order": "ferromagnetic"}, "notes_on_the_results": {"notes": ["The plasma frequency is 4.63 eV along b, 4.48 along a and 4.24 along c, with a root mean square of 4.45.", "The resistivity times λ is 18.1 × 10⁻¹⁶ Ω m² along a, 18.8 along c and 19.0 along b, with a harmonic mean of 18.6.", "The mean plasma frequency is 4.01 eV for the majority spin and 1.93 eV for the minority spin, which add in squares. In these sums the two spins have 0.17 and 0.06 states per eV and atom, with root-mean-square velocities of 7.21 and 5.99 × 10⁵ m/s. With one relaxation time, the current's spin polarisation is 63%, in favour of the majority spin."]}, "run_times": {"this_property": ["r²SCAN single point with band energies, 55 runs (16 atoms, 360 k-points, spin-polarised): from 31 s (bands at 198 k-points) to 2.4 min (bands at 275 k-points) on 16 vCPUs, summing to 67 min.", "BoltzTraP2, band interpolation and Boltzmann transport, 5 runs (16 atoms, 12 bands): from 9 s (64 irreducible k-points) to 54 s (2,699 irreducible k-points) on 4 vCPUs (AMD EPYC), summing to 1.8 min.", "BoltzTraP2, band interpolation and Boltzmann transport (16 atoms, 12 bands, 7,407 irreducible k-points): 3.4 min on 32 vCPUs (Intel Xeon).", "Together these used 20 vCPU-hours."]}}